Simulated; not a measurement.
{"molecule": "Ir(C2H4)2", "what": "How bis(ethylene)iridium ionises, takes up an electron and breaks into ions, in the gas", "formula": "C4H8Ir", "ligands": {"C2H4": "ethylene"}, "about": "Each species is calculated as one molecule in vacuum, in its lowest form found. Molecules are chosen to fill series, and some have never been made.", "series": ["The ions of M(C2H4)2, in the gas", "The ions of IrL2 (L neutral), in the gas", "The ions of Ir(C2H4)₂₋ₙ(CO)ₙ, in the gas", "Ions by the loss of C2H4 from M(C2H4)2, in the gas", "Ions by the loss of L from IrL2 (L neutral), in the gas"], "method": {"program": "PySCF 2.15.1, with density fitting. Our own code converges most of its orbitals, by direct minimisation, moves the atoms, and does some of its sums in a faster order.", "structures": "Relaxed in ωB97X-D3(BJ) and def2-TZVP (def2-SVP on C and H past 12 atoms), with core potentials beyond Kr, and with diffuse s and p functions for an anion. Differences of its forces gave the harmonic vibrations. Hirshfeld's charges and spins rest on spherical, spin-restricted Hartree–Fock atoms in their ground configurations, with fractional fillings.", "search": "A neutral's shapes, conformers and spins were searched with the learned potential OrbMol-v2, and then with DFT. Each ion was relaxed in its likely spins, first in def2-SVP, from the neutral's structure, from forms that the potential proposed and, with up to 8 atoms, from stretched and bent ones. It's the lowest form that any start reached, even if its bonds changed. Other isomers weren't searched for, and may lie lower.", "energies": "Differences of single points on those structures, with all electrons and scalar relativity (X2C), in x2c-TZVPPall with diffuse s, p and d functions (on H, x2c-TZVPall with a diffuse s). Each electronic state is the lowest found in ωB97X-D3(BJ), and the other methods start from it. Open shells are unrestricted, and so is a singlet where that was found to lower it. The main method is ωB97M-V, whose VV10 term is added after convergence, and B2GP-PLYP is a double hybrid. Each species has the spin that is lowest in ωB97M-V, unless all three other functionals put another lower. PBE0, and r²SCAN more so, tend to spread a hole or an extra electron too widely, which makes such ions too stable. An anion counts only if it holds its electron, in ωB97M-V and at its own structure, since the energy of one that doesn't depends on the basis.", "CCSD(T)": "On BHandHLYP's determinant of the same state, in x2c-QZVPPall with diffuse s to f functions (on H, x2c-TZVPPall with diffuse s and p). The empty orbitals are cut to the natural ones with fillings over about 10⁻⁴, and MP2 adds the rest. The valence is correlated, with the outer core of groups 1 to 12 and the filled d shell of groups 13 and 14. It isn't extrapolated to a complete basis.", "shared_terms": "Every method's value includes the same spin–orbit shift, from two-component X2C with Boettger's screening, in a split-valence basis, with 30% exact and 70% non-collinear Slater exchange, whose spin part is scaled where a transition metal's spin would otherwise change. In tests that scaling itself lowered a state by up to 0.14 eV (2% of an ionisation energy), and which states had it isn't recorded. The shift can also miss much of a degenerate level's lowering, which matters most in small radicals of heavy metals. Adiabatic values and thresholds are for 0 K, with the same unscaled zero-point energies. Vertical ones have none. An affinity is positive where the anion lies below the neutral.", "neutrals_whose_search_was_refined_in_PBE0-D3(BJ)_in_dft": ["Ir(C2H4)2", "C2H4"]}, "checks_against_measurements": ["On 24 measured vertical ionisation energies of transition metals' compounds (d⁰ and d¹⁰ halides and oxides, metallocenes and two carbonyls), ωB97M-V is off by a mean of 0.22 eV (2.3%), which passes the limit of 5% that was set beforehand, as do its trends. It had no case like this one, so this counts as unchecked.", "On 23 measured adiabatic ionisation energies of transition metals' compounds (small oxides, carbonyls, Cp compounds and three monofluorides), ωB97M-V is off by a mean of 0.22 eV (2.9%), which passes the limit of 5% that was set beforehand, as do its trends. It had no case like this one, so this counts as unchecked.", "On 36 measured adiabatic electron affinities of transition metals' compounds (mostly oxides and carbonyls, with only two halides), ωB97M-V is off by a mean of 0.20 eV (9.8%), which passes the limit of 12% that was set beforehand, as do its trends. It had no case like this one, so this counts as unchecked.", "On 14 measured vertical detachment energies (two thirds of them of metal halides' closed-shell anions), ωB97M-V is off by a mean of 0.13 eV (2.7%), but that is too few to judge. It gave no value for 1 more. Its mean signed error is -2.0%, and its largest is 0.22 eV. Its differences between related molecules are 17% off, and 5 of the 5 that are clearly not zero have the right sign. The other methods' mean errors are PBE0-D3(BJ) 11.1% on 14, r²SCAN-D4 15.0% on 14, B2GP-PLYP-D3(BJ) 5.4% on 14, CCSD(T) 1.2% on 14.", "On 16 measured thresholds of dissociative ionisation (of halomethanes, three hydrides and three carbonyls), ωB97M-V is off by a mean of 0.25 eV (2.1%), which passes the limit of 3% that was set beforehand, as do its trends. It had no case like this one, so this counts as unchecked.", "Vertical affinities and the other thresholds have no check of their own."], "check_of_the_search": "120 of these molecules, of up to 25 atoms, were drawn at random and calculated again from other starts, with twice the search. Of 63 main-group ones, 59 kept their ionisation energies and adiabatic affinity within 0.05 eV (about 0.5% of an ionisation energy), and in 1 a value changed by over 0.2 eV or only one search found the ion. Of 57 with a transition metal, 54 kept their ionisation energies and adiabatic affinity within 0.05 eV (about 0.5% of an ionisation energy), and in none a value changed by over 0.2 eV or only one search found the ion.", "check_in_a_second_code": "Psi4 1.11 repeated ωB97M-V's single points for 56 small molecules drawn at random, from its own first guess and with no search for the electronic state. Of 99 adiabatic ionisation energies and affinities, 88 agree within 0.02 eV (about 0.2% of an ionisation energy, or 1% of an affinity), and 9 differ by over 0.1 eV. In 8 of those Psi4's total energies are the higher, as they would be if it stopped in a higher state. The median difference is 0.3 meV. ", "doubts": ["Some of these results are doubtful; see the notes after them."], "ionisation": {"vertical_ionisation_energy": {"eV": {"ωB97M-V": 7.42, "PBE0-D3(BJ)": 7.41, "r²SCAN-D4": 7.47, "B2GP-PLYP-D3(BJ)": 7.65, "CCSD(T)": 7.64}, "agreement": "They agree on its sign, and span 0.24 eV (3% of ωB97M-V's).", "of_which_eV": {"spin–orbit": -0.04}}, "adiabatic_ionisation_energy": {"eV": {"ωB97M-V": 7.59, "PBE0-D3(BJ)": 7.43, "r²SCAN-D4": 7.46, "B2GP-PLYP-D3(BJ)": 7.42, "CCSD(T)": 7.43}, "agreement": "They agree on its sign, and span 0.17 eV (2% of ωB97M-V's).", "of_which_eV": {"zero-point": 0.06, "spin–orbit": 0.24}}, "the_ion's_relaxation_from_the_neutral's_structure_in_ωB97M-V_eV": -0.17, "the_orbital_that_is_emptied_in_ωB97M-V": {"percent_on": {"Ir 5d": 63, "Ir 6s": 28, "C 2p": 9}, "rms_radius_Å": 1.4, "without_that_electron_it_is_a": "triplet"}}, "attachment": {"vertical_electron_affinity": {"eV": {"ωB97M-V": 0.57, "PBE0-D3(BJ)": 0.7, "r²SCAN-D4": 0.76, "B2GP-PLYP-D3(BJ)": 0.97, "CCSD(T)": 0.95}, "agreement": "They agree on its sign, and span 0.40 eV (70% of ωB97M-V's).", "of_which_eV": {"spin–orbit": -0.31}}, "adiabatic_electron_affinity": {"eV": {"ωB97M-V": 0.68, "PBE0-D3(BJ)": 0.79, "r²SCAN-D4": 0.82, "B2GP-PLYP-D3(BJ)": 0.94, "CCSD(T)": 0.97}, "agreement": "They agree on its sign, and span 0.29 eV (43% of ωB97M-V's).", "of_which_eV": {"zero-point": 0.08, "spin–orbit": -0.28}}, "anion's_vertical_detachment_energy": {"eV": {"ωB97M-V": 1.17, "PBE0-D3(BJ)": 1.2, "r²SCAN-D4": 1.28, "B2GP-PLYP-D3(BJ)": 1.48, "CCSD(T)": 1.48}, "agreement": "They agree on its sign, and span 0.31 eV (26% of ωB97M-V's).", "of_which_eV": {"spin–orbit": -0.29}}, "the_ion's_relaxation_from_the_neutral's_structure_in_ωB97M-V_eV": 0.0, "the_extra_electron's_orbital_in_the_relaxed_anion_in_ωB97M-V": {"percent_on": {"Ir 5d": 82, "Ir 6s": 12}, "rms_radius_Å": 1.3, "without_that_electron_it_is_a": "doublet"}}, "breaking": {"a_threshold_is": "The least energy that an electron has to bring, for two parts at rest in their lowest forms. An ion can appear later than that, since no barrier or rate of breaking is calculated, and attachment happens only at the molecule's resonances, which aren't calculated either. A negative threshold means that the step gives out energy. To break a bond into neutrals or an ion pair, an electron usually has to excite the molecule first, which can take several eV more than the energy given. Only the breaks that are listed were calculated, and another, such as one within a ligand or the loss of H2 or HX, may need less.", "breaks": [{"parts": [{"species": "Ir(C2H4)", "name": "(ethylene)iridium", "spins": {"Ir(C2H4)": "doublet", "Ir(C2H4)⁺": "triplet", "Ir(C2H4)⁻": "singlet"}, "in_ωB97M-V_eV": {"adiabatic ionisation energy": 7.45, "adiabatic electron affinity": 0.48}}, {"species": "C2H4", "name": "ethylene", "spins": {"C2H4": "singlet", "C2H4⁺": "doublet"}, "in_ωB97M-V_eV": {"adiabatic ionisation energy": 10.23}, "notes": ["No form of C2H4⁻ was found that holds its electron and lies less than 1 eV above C2H4, in ωB97X-D3(BJ) and without zero-point energy."]}], "thresholds": [{"bond dissociation energy at 0 K": "Ir(C2H4)2 → Ir(C2H4) + C2H4", "eV": {"ωB97M-V": 2.23, "PBE0-D3(BJ)": 2.36, "r²SCAN-D4": 2.46, "B2GP-PLYP-D3(BJ)": 2.3, "CCSD(T)": 2.18}, "agreement": "They agree on its sign, and span 0.28 eV (13% of ωB97M-V's).", "of_which_eV": {"zero-point": -0.07, "spin–orbit": 0.02}}, {"dissociative ionisation": "e⁻ + Ir(C2H4)2 → Ir(C2H4)⁺ + C2H4 + 2 e⁻", "eV": {"ωB97M-V": 9.68, "PBE0-D3(BJ)": 9.84, "r²SCAN-D4": 10.02, "B2GP-PLYP-D3(BJ)": 9.95, "CCSD(T)": 9.83}, "agreement": "They agree on its sign, and span 0.34 eV (4% of ωB97M-V's).", "of_which_eV": {"zero-point": -0.06, "spin–orbit": -0.04}, "dissociation_energy_of_Ir(C2H4)2⁺_into_these_in_ωB97M-V_eV": 2.09}, {"dissociative ionisation": "e⁻ + Ir(C2H4)2 → Ir(C2H4) + C2H4⁺ + 2 e⁻", "eV": {"ωB97M-V": 12.46, "PBE0-D3(BJ)": 12.57, "r²SCAN-D4": 12.63, "B2GP-PLYP-D3(BJ)": 12.58, "CCSD(T)": 12.65}, "agreement": "They agree on its sign, and span 0.19 eV (2% of ωB97M-V's).", "of_which_eV": {"zero-point": -0.13, "spin–orbit": 0.02}, "dissociation_energy_of_Ir(C2H4)2⁺_into_these_in_ωB97M-V_eV": 4.88}, {"dissociative attachment": "e⁻ + Ir(C2H4)2 → Ir(C2H4)⁻ + C2H4", "eV": {"ωB97M-V": 1.75, "PBE0-D3(BJ)": 1.72, "r²SCAN-D4": 1.7, "B2GP-PLYP-D3(BJ)": 1.85, "CCSD(T)": 1.3}, "agreement": "They agree on its sign, and span 0.55 eV (31% of ωB97M-V's).", "of_which_eV": {"zero-point": -0.11, "spin–orbit": 0.19}, "dissociation_energy_of_Ir(C2H4)2⁻_into_these_in_ωB97M-V_eV": 2.43}, {"ion pair": "e⁻ + Ir(C2H4)2 → Ir(C2H4)⁻ + C2H4⁺ + e⁻", "eV": {"ωB97M-V": 11.98, "PBE0-D3(BJ)": 11.93, "r²SCAN-D4": 11.87, "B2GP-PLYP-D3(BJ)": 12.13, "CCSD(T)": 11.77}, "agreement": "They agree on its sign, and span 0.36 eV (3% of ωB97M-V's).", "of_which_eV": {"zero-point": -0.17, "spin–orbit": 0.19}}]}], "notes": ["In ωB97M-V the lowest dissociative ionisation here is e⁻ + Ir(C2H4)2 → Ir(C2H4)⁺ + C2H4 + 2 e⁻, at 9.68 eV. It's the lowest in the other methods too."]}, "structures": [{"species": "Ir(C2H4)2", "spin": "doublet", "⟨S²⟩_in_ωB97M-V": 0.76, "in_ωB97X-D3(BJ)": {"parts": [{"part": "Ir", "count": 1, "Hirshfeld_charge_e": 0.08, "Hirshfeld_spin": 1.01}, {"part": "C2H4", "count": 2, "distances_Å": {"Ir–C": [2.118, 2.118]}, "Hirshfeld_charge_e": -0.04, "Hirshfeld_spin": -0.01}], "angles_degrees": {"C2H4–Ir–C2H4": [180]}, "zero_point_energy_eV": 2.926, "atoms_Å": "Ir 0.000 0.000 0.000; C -0.708 1.302 1.513; C 0.030 0.259 2.102; H -1.804 1.292 1.532; H -0.265 2.298 1.385; H -0.479 -0.582 2.589; H 1.059 0.425 2.443; C -0.250 -1.162 -1.754; C 0.928 -0.399 -1.862; H -0.205 -2.228 -1.503; H -1.165 -0.856 -2.276; H 0.949 0.513 -2.470; H 1.909 -0.859 -1.699"}}, {"species": "Ir(C2H4)2⁺", "spin": "singlet", "spins_relaxed": ["singlet", "triplet"], "electronic_energies_of_other_low_spins_over_this_one_eV": {"triplet": {"ωB97M-V": 0.07, "PBE0-D3(BJ)": 0.27, "r²SCAN-D4": 0.32, "B2GP-PLYP-D3(BJ)": 0.49}}, "starts_relaxed": {"by the learned potential": 36, "by DFT": 3}, "in_ωB97X-D3(BJ)": {"parts": [{"part": "Ir", "count": 1, "Hirshfeld_charge_e": 0.5}, {"part": "C2H4", "count": 2, "distances_Å": {"Ir–C": [2.046, 2.046]}, "Hirshfeld_charge_e": 0.25}], "angles_degrees": {"C2H4–Ir–C2H4": [101]}, "zero_point_energy_eV": 2.987, "atoms_Å": "Ir 0.000 0.000 0.000; C -0.280 1.917 0.660; C 0.867 1.333 1.288; H -1.240 1.947 1.199; H -0.170 2.699 -0.098; H 0.780 0.915 2.303; H 1.879 1.660 1.025; C 1.603 0.026 -1.271; C 0.456 0.608 -1.900; H 2.449 0.647 -0.957; H 1.872 -1.020 -1.488; H -0.149 0.005 -2.595; H 0.400 1.687 -2.080"}}, {"species": "Ir(C2H4)2⁻", "spin": "singlet", "spins_relaxed": ["singlet", "triplet"], "starts_relaxed": {"by the learned potential": 24, "by DFT": 3}, "in_ωB97X-D3(BJ)": {"parts": [{"part": "Ir", "count": 1, "Hirshfeld_charge_e": -0.14}, {"part": "C2H4", "count": 2, "distances_Å": {"Ir–C": [2.039, 2.1]}, "Hirshfeld_charge_e": -0.43}], "angles_degrees": {"C2H4–Ir–C2H4": [143]}, "zero_point_energy_eV": 2.85, "atoms_Å": "Ir 0.000 0.000 0.000; C 0.573 -1.744 1.020; C 1.380 -1.492 -0.163; H 1.001 -1.656 2.030; H -0.187 -2.542 0.947; H 2.430 -1.169 -0.046; H 1.245 -2.141 -1.046; C -0.545 1.746 -1.032; C 0.872 1.700 -0.712; H -1.177 2.415 -0.420; H -0.896 1.664 -2.071; H 1.261 2.374 0.072; H 1.607 1.543 -1.520"}}], "notes_on_the_results": {"doubts": ["ωB97M-V is 0.45 eV from CCSD(T) for e⁻ + Ir(C2H4)2 → Ir(C2H4)⁻ + C2H4 (and over 0.35 eV for the vertical electron affinity), so the main value is unsure.", "The spin–orbit shift, which is only rough for a transition metal's ions, is 0.31 eV for the vertical electron affinity.", "The triplet of Ir(C2H4)2⁺ lies too close to its singlet to be sure of its spin.", "The triplet of Ir(C2H4)⁻ lies too close to its singlet to be sure of its spin.", "In ωB97M-V, Ir(C2H4)⁻ is a mixture of spins (⟨S²⟩ is 0.20, against 0.00 for a pure singlet), and no energy is corrected for that.", "With the spin–orbit shift, which the relaxation lacks, the relaxed Ir(C2H4)2⁺ is 0.11 eV higher than at the neutral's structure, so it may not be the lowest form.", "In B2GP-PLYP-D3(BJ) the vertical affinity is above the adiabatic one, by up to 0.14 eV in electronic energy, which a method's own lowest structures and states couldn't give. These are single points on ωB97X-D3(BJ)'s, so at least one of the two values is poor there."]}, "run_times": ["ωB97X-D3(BJ) relaxations of a neutral species, with its vibrations, and its single points in four functionals and with spin–orbit coupling, and its ions at that structure, its Hartree–Fock orbitals and its dipole in small fields, in PySCF (13 atoms): 612 s on 8 vCPUs (AMD EPYC).", "CCSD(T) in a quadruple-zeta basis, in PySCF, 6 runs (13 atoms): 419 to 2,193 s each on 16 vCPUs (AMD EPYC).", "search over the ions' shapes, conformers and spins, with the learned potential OrbMol-v2, 3 runs (6 to 13 atoms): 25 to 65 s each on 4 vCPUs (AMD EPYC).", "ωB97X-D3(BJ) relaxations of a cation, with its vibrations, and its single points in four functionals and with spin–orbit coupling, in PySCF (13 atoms): 544 s on 8 vCPUs (AMD EPYC).", "ωB97X-D3(BJ) relaxations of an anion, with its vibrations, and its single points in four functionals and with spin–orbit coupling, in PySCF (13 atoms): 768 s on 8 vCPUs (AMD EPYC).", "search over shapes, conformers and spins, with the learned potential OrbMol-v2 (7 atoms): 26 s on 4 vCPUs (AMD EPYC).", "ωB97X-D3(BJ) relaxations of a neutral species, with its vibrations, and its single points in four functionals and with spin–orbit coupling, and its ions at that structure, its Hartree–Fock orbitals and its dipole in small fields, in PySCF, 2 runs (6 to 7 atoms): 58 to 1,186 s each on 4 vCPUs (AMD EPYC).", "CCSD(T) in a quadruple-zeta basis, in PySCF, 6 runs (7 atoms): 226 to 526 s each on 8 vCPUs (AMD EPYC, Intel Xeon).", "ωB97X-D3(BJ) relaxations of a cation, with its vibrations, and its single points in four functionals and with spin–orbit coupling, in PySCF, 2 runs (6 to 7 atoms): 63 to 849 s each on 4 vCPUs (AMD EPYC).", "ωB97X-D3(BJ) relaxations of an anion, with its vibrations, and its single points in four functionals and with spin–orbit coupling, in PySCF (7 atoms): 897 s on 4 vCPUs (AMD EPYC).", "CCSD(T) in a quadruple-zeta basis, in PySCF, 2 runs (6 atoms): 15 to 25 s each on 4 vCPUs (AMD EPYC).", "ωB97X-D3(BJ) relaxations of an anion, in PySCF (6 atoms): 246 s on 4 vCPUs (Intel Xeon)."]}